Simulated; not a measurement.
{"formula": "Cs3K3MnCl8", "space_group": "R-3m", "property": "relaxed structure and formation energy", "method": {"name": "r²SCAN+U+rVV10 (U = 1.7 eV on Mn)", "program": "dft", "known_error": "On oxides and halides with a U in our tests, it missed measured formation enthalpies by 0.03 eV per atom and volumes by 2% on average. Its competing phases and elements may have used any of our builds. Put on one zero, their energies agreed within 0.13 meV per atom in nine of ten, but about one magnetic run in fifty ended in another state."}, "notes": ["A learned potential took the relaxation's first steps, and DFT finished it. No distortion of lower symmetry was looked for, except any that an order of spins or orbitals brings, so the crystal may be unstable against one.", "The hull is built from a list of measured and predicted phases of these elements, in the same method. Most of those were relaxed by a learned potential and then loosely by DFT, which in a few left the potential's cell as it was.", "The energies of the metals with a U, and of O₂, F₂ and Cl₂, each have a shift that is fitted to measured formation enthalpies.", "A label such as Cl1 counts that element's sites, in the structure's order.", "The formation energy is relative to bcc Cs, bcc K, Mn's fitted energy and Cl₂'s fitted energy.", "Our list of phases has no other structure of this formula, so none was compared.", "In our tests on five chlorides and bromides, the gap in r²SCAN with a U was up to 1.5 eV too narrow.", "r²SCAN+U+rVV10 can choose the wrong magnetic order, or give one to a crystal that really has none."], "caution": "Some of these results are doubtful; see the notes after them.", "structure": {"cell": {"a": 8.85, "c": 23.604}, "sites": [["Cs", "9d", 0.5, 0, 0.5], ["K", "9e", 0.5, 0, 0], ["Mn", "3a", 0, 0, 0], ["Cl", "6c", 0, 0, 0.2606], ["Cl", "18h", 0.1397, 0.8603, 0.0622]], "relaxed_in": "r²SCAN+U+rVV10 (U = 1.7 eV on Mn)", "before_relaxation": {"source": "a calculated one from the Alexandria database", "space_group": "R-3m", "cell": {"a": 9.09, "c": 23.729}, "sites": [["Cs", "9d", 0.5, 0, 0.5], ["K", "9e", 0.5, 0, 0], ["Mn", "3a", 0, 0, 0], ["Cl", "6c", 0, 0, 0.2599], ["Cl", "18h", 0.1373, 0.8627, 0.062]]}}, "values": {"formation_energy_eV_per_atom": -2.105, "energy_above_hull_meV_per_atom": 59, "band_gap_eV": 4.05, "gap_is_direct": false, "least_direct_gap_eV": 4.07, "density_g_per_cm3": 2.66, "volume_Å3_per_atom": 35.58, "magnetic_order": "ferromagnetic", "kind_of_order_is_decided_in_this_method": false, "net_moment_μB_per_formula_unit": 5.0, "dimensions_of_bonding": 3, "is_polar": false, "nearest_neighbours_Å": {"Mn–Cl": 2.6, "K–Cl": 3.08, "Cs–Cl": 3.38}, "neighbours": {"Cs": "6 Cl (2 at 3.38 and 4 at 3.42 Å)", "K": "6 Cl (2 at 3.08 and 4 at 3.15 Å) [KCl₆ octahedron, angles 71 to 109°]", "Mn": "6 Cl at 2.60 Å [MnCl₆ octahedron]", "Cl1": "3 K at 3.08 Å and 3 Cs at 3.38 Å", "Cl2": "1 Mn at 2.60 Å, 2 K at 3.15 Å and 2 Cs at 3.42 Å"}, "lowest_mixture_of_other_formulas": [{"formula": "Cs2MnCl4", "space_group": "I4/mmm", "share_of_atoms": 0.467, "formation_energy_eV_per_atom": -2.071, "structure_is_from": "the Materials Project"}, {"formula": "KCl", "space_group": "Fm-3m", "share_of_atoms": 0.4, "formation_energy_eV_per_atom": -2.232, "structure_is_from": "the Materials Project"}, {"formula": "CsCl", "space_group": "Pm-3m", "share_of_atoms": 0.133, "formation_energy_eV_per_atom": -2.285, "structure_is_from": "the Materials Project"}], "energy_above_that_mixture_meV_per_atom": 59}, "notes_on_the_results": {"notes": ["The magnetic order is undecided, since the lowest states are too close to rank with confidence. The spins lie 8.9 Å or more apart and hardly couple, so they would be paramagnetic at all but the lowest temperatures.", "The gap depends on the order: in r²SCAN+U+rVV10 and on the same k-points, another state, with opposed spins and no net moment, has a gap that is 0.10 eV wider.", "Occupations of the d shells' natural orbitals, out of 1 for each spin, with U = 1.7 eV on Mn: Mn, majority 1.00 × 5 and minority 0.08 × 2, 0.02 × 3.", "The band gap is indirect, from the zone-boundary point k = (0, 0.5, 1) to Γ. Both edges of the gap belong to the majority spin. The least direct gap within one spin lies at Γ. Here k is in the reciprocal axes of the conventional cell."]}, "run_times": {"relaxation_and_ground_state": ["The learned potential PET-OMat, first guess at the structure, which DFT may not use (15 atoms): 11 s on 4 vCPUs (AMD EPYC).", "r²SCAN+U+rVV10 single point, 3 runs (15 atoms, spin-polarised): from 16 s (16 k-points, light settings) to 23 s (32 k-points, light settings) on 4 vCPUs (Intel Xeon), summing to 56 s.", "r²SCAN+U+rVV10 single point, 3 runs (30 atoms, spin-polarised, light settings): from 13 s (8 k-points) to 15 s (16 k-points) on 16 vCPUs (Intel Xeon), summing to 43 s.", "r²SCAN+U+rVV10 relaxation, 3 runs (spin-polarised): from 12 s (15 atoms, 16 k-points, 6 steps) to 74 s (30 atoms, 54 k-points, 2 steps) on 16 vCPUs (Intel Xeon), summing to 1.7 min.", "r²SCAN+U+rVV10 single point with band energies, 2 runs (15 atoms, 108 k-points, spin-polarised): 12 s (bands at 28 k-points) and 21 s (bands at 23 k-points) on 16 vCPUs (Intel Xeon).", "Together these used 51 vCPU-minutes."]}}